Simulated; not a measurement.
{"formula": "AgMg2InTe4", "space_group": "I-42m", "property": "point defect", "of": {"defect": "interstitial H"}, "method": {"name": "r²SCAN+rVV10 supercell at one k-point, searched from several starting structures in PBEsol, corrected for its size, and set against HSE06's band edges", "program": "VASP 6.6.1, with our DFT code for the band edges and the permittivity, and pydefect 0.10.1 for the correction", "known_error": "Hydrogen's levels were 0.07 eV from measured ones on average in eight semiconductors; formation energies were 0.5 eV off for Schottky and Frenkel pairs, nearly all in halides, and a like calculation of neutral oxygen vacancies was 0.8 eV off."}, "notes": ["Charges from +1 to −1 were calculated, in a supercell of 48 atoms whose images lie 12.1 Å apart. There, at one mean-value k-point, away from Γ, VASP relaxed ten defect structures with PBEsol, and then, with r²SCAN+rVV10, the best at each charge that the defect held. A relaxation stops, often at its first step in the second functional, once it is predicted to gain under 4 meV more in the first or 8 meV in the second, and that gain is counted. One that runs out of steps may have up to 50 meV left. The size correction (after Kumagai and Oba) uses a static permittivity of 8.8 to 9.1 by axis.", "H₂ is taken as no richer than at 1000 K and 1 bar, and all else is at 0 K.", "Only its likeliest places were calculated, so a lower one may have been missed. Only the nearest neighbours are listed, so longer bonds may be left out.", "The remaining notes are on the crystal's structure and ground state.", "r²SCAN+rVV10 puts Cu's and Ag's filled d levels too high, so such a compound's gap is typically 0.6 to 1.1 eV too narrow, and can close.", "With spin–orbit coupling a gap in r²SCAN+rVV10 is usually too narrow, so it needn't be nearer the real one than the gap without."], "caution": "Some of these results are doubtful; see the notes after them.", "values": {"host_band_gap_eV": 2.06, "stable_charges": [1, -1], "transition_levels": [{"charges": "+1/-1", "above_valence_band_eV": 1.18, "below_conduction_band_eV": 0.88}], "formation_energy_with_fermi_level_at_valence_band_top_eV": {"+1": 0.77, "-1": 3.13}, "formation_energy_with_fermi_level_in_mid_gap_eV": 1.8, "growth_for_these_energies": {"favours_the_defect": "most", "chemical_potentials_from_elements_at_0_K_eV": {"H": -0.71}, "in_equilibrium_with": ["H₂ gas at 1000 K and 1 bar"]}}, "structure": {"cell": {"a": 6.484, "c": 12.718}, "sites": [["Ag", "2a", 0, 0, 0], ["Mg", "4d", 0, 0.5, 0.25], ["In", "2b", 0, 0, 0.5], ["Te", "8i", 0.2496, 0.2496, 0.1259]], "relaxed_in": "r²SCAN+rVV10", "starting_structure": "a calculated one from the Alexandria database"}, "ground_state": {"method": "r²SCAN+rVV10", "program": "our DFT code", "energy_above_hull_meV_per_atom": 9, "magnetic_order": "none"}, "notes_on_the_results": {"notes": ["Aligned by the mean electrostatic potential, HSE06's valence-band top lies 0.29 eV below r²SCAN+rVV10's, and its conduction-band bottom 0.13 eV above r²SCAN+rVV10's, whose gap is 1.64 eV with the supercell's settings. These values leave out spin–orbit coupling, which narrows the ground state's gap by 0.22 eV. Unless it is said below, a deep level stays put while those edges move, so its depth changes by that edge's shift.", "The level (+1/−1) takes more than one electron at once (negative U), and there the charge 0 lies 0.59 eV higher with its electron self-trapped (and its self-interaction taken out).", "At a charge of +1, it has 1 Te at 1.74 Å and 1 Ag at 1.95 Å. At a charge of −1, it has 2 Mg at 2.07 Å and 1 In at 2.18 Å.", "These further numbers aren't settled. The distortion that traps the electron costs 0.65 eV, so that its light would peak at 1.13 eV.", "With the Fermi level at the valence-band top, the formation energy is 2.54 eV at a charge of 0. By these runs that charge is never stable."]}, "run_times": {"this_property": ["Our DFT code, r²SCAN single point, 2 runs (8 atoms): 8 s (32 k-points) and 9 s (147 k-points) on 4 vCPUs.", "Our DFT code, r²SCAN single point with band energies, 3 runs (8 atoms): from 5 s (32 k-points, bands at 3 k-points) to 9 s (32 k-points, bands at 39 k-points) on 4 vCPUs, summing to 22 s.", "Our DFT code, HSE06 single point with band energies (8 atoms, 32 k-points, bands at 1 k-point): 38 s on 16 vCPUs (AMD EPYC).", "Our DFT code, r²SCAN DFPT Γ-point phonons, permittivity and Born charges with their ground state (8 atoms, 75 k-points, 7×7×7 k-mesh for the density and further k-points of its own for the field's response): 67 s on 16 vCPUs (AMD EPYC).", "pydefect, finite-size charge corrections, 16 runs: 2 to 3 s each on 4 vCPUs, summing to 35 s.", "Its runs, timed or not, include those on the perfect crystal, and any on an element, but not those behind its hull of competing phases."]}}